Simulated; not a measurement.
{"formula": "YScCuGa", "space_group": "F-43m", "property": "plasma frequency and Fermi velocity", "method": {"name": "r²SCAN", "program": "The DFT code and BoltzTraP2 26.3.1", "known_error": "In our tests on 28 metals, its plasma frequencies missed the measured ones by 13% in the median and were mostly too high, most of all in the magnets Fe and FeSn, at 1.7 and 2.6 times the measured."}, "notes": ["BoltzTraP2 interpolated the bands from 220 irreducible k-points. The sums over the Fermi surface are at 300 K, without spin–orbit coupling. The plasma frequency is Drude's, unscreened. All electrons are taken to have one mean free path λ, which isn't calculated. Correlations that make electrons heavier are left out."], "values": {"plasma_frequency_eV": 3.3, "rms_fermi_velocity_1e5_m_per_s": 3.8, "resistivity_times_mean_free_path_1e-16_ohm_m2": 17.8}, "structure": {"cell": {"a": 6.834}, "sites": [["Y", "4a", 0, 0, 0], ["Sc", "4b", 0.5, 0.5, 0.5], ["Cu", "4c", 0.25, 0.25, 0.25], ["Ga", "4d", 0.75, 0.75, 0.75]], "relaxed_in": "r²SCAN", "starting_structure": "a calculated one from the Alexandria database"}, "ground_state": {"method": "r²SCAN", "program": "dft", "energy_above_hull_meV_per_atom": 61, "magnetic_order": "none"}, "notes_on_the_results": {"notes": ["On their own k-mesh, these sums have 0.58 states per eV and atom at the Fermi level."]}, "run_times": {"this_property": ["r²SCAN single point with band energies, 5 runs (4 atoms, 8×8×8 k-mesh): from 9 s (bands at 45 k-points) to 15 s (bands at 320 k-points) on 4 vCPUs (AMD EPYC), summing to 61 s.", "BoltzTraP2, band interpolation and Boltzmann transport, 3 runs (4 atoms, 3 bands): from 6 s (45 irreducible k-points) to 6 s (220 irreducible k-points) on 4 vCPUs (Intel Xeon), summing to 18 s.", "Together these used 5.3 vCPU-minutes."]}}